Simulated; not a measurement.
{"formula": "La2Bi4O9", "space_group": "C2", "property": "piezoelectric response", "method": {"name": "r²SCAN, from the Berry phases and stresses of strained cells, the Born charges and the vibrations at Γ, at 0 K", "program": "dft", "known_error": "In our tests of r²SCAN on three crystals like wurtzite, d₃₃ was 2 to 20% from the measured one, and a soft crystal's coefficients, or those whose electrons' and atoms' parts largely cancel, can be much further off."}, "notes": ["The coefficients are the independent ones of one domain, in Voigt's notation, with x along a and y in the plane of a and b. e is for a held strain, and d for a free crystal.", "The values leave out spin–orbit coupling.", "The remaining notes are on the crystal's structure and ground state.", "The gap in r²SCAN is typically 20 to 30% too narrow, by our tests."], "structure": {"cell": {"a": 18.259, "b": 4.041, "c": 6.92, "beta": 97.52}, "sites": [["La", "4c", 0.2437, 0, 0.751], ["Bi", "4c", 0.0774, 0.5328, 0.8745], ["Bi", "4c", 0.0857, 0.997, 0.347], ["O", "2a", 0, 0.9271, 0], ["O", "4c", 0.1024, 0.9452, 0.6813], ["O", "4c", 0.1066, 0.5106, 0.2102], ["O", "4c", 0.1959, 0.4992, 0.9106], ["O", "4c", 0.2016, 0.0071, 0.3874]], "relaxed_in": "r²SCAN", "starting_structure": "a calculated one from the Alexandria database"}, "values": {"largest_longitudinal_e_C_per_m2": 1.77, "largest_longitudinal_d_pC_per_N": 24.0, "largest_shear_d_pC_per_N": 56.4, "size_of_hydrostatic_d_pC_per_N": 6.2, "largest_longitudinal_g_mV_m_per_N": 59.5, "largest_thickness_coupling_k2_percent": 7.0, "largest_shear_thickness_coupling_k2_percent": 16.6, "largest_clamped_film_e31f_C_per_m2": 1.88, "largest_harvesting_figure_GPa": 7.8, "e_C_per_m2": {"e14": 0.8, "e16": 0.79, "e21": 0.22, "e22": 0.7, "e23": 0.35, "e25": 0.13, "e34": 0.71, "e36": 1.47}, "d_pC_per_N": {"d14": 27.1, "d16": 21.5, "d21": -0.2, "d22": 6.2, "d23": 0.2, "d25": 4.9, "d34": 17.9, "d36": 46.2}, "elastic_constants_GPa": {"C11": 121, "C12": 49.8, "C13": 58.6, "C22": 118, "C23": 70.1, "C33": 140, "C44": 24.8, "C55": 36.8, "C66": 29.5, "C15": -14.2, "C25": -7.3, "C35": -21.3, "C46": 5.8}}, "ground_state": {"method": "r²SCAN", "program": "dft", "energy_above_hull_meV_per_atom": 58, "magnetic_order": "none"}, "notes_on_the_results": {"notes": ["The longitudinal e is largest in size along (x, y, z) = (0.55, 0.63, 0.55), at +1.77 C/m². Of that, +0.11 comes from the electrons with the atoms held, and +1.66 from the atoms' shifts, to which the vibration at 92 cm⁻¹ (46% Bi, 30% O and 25% La, by kinetic energy) gives +0.91.", "A plate's most nearly longitudinal thickness vibration has a coupling k² of up to 7.0%, with the plate's normal along (x, y, z) = (0.55, 0.68, 0.47). Along it, the static permittivity with the cell held is 40.7, and the stiffness against stretching is 112 GPa. A shear thickness vibration's k² is up to 16.6%, with the normal along (x, y, z) = (0.74, 0.00, 0.67). Its motion is along (x, y, z) = (0.00, 1.00, 0.00), with an e of 1.88 C/m² in size and a stiffness at zero field of 33.1 GPa. The static permittivity along that normal is 60.7.", "In a film that its substrate holds in the plane, the transverse coefficient e₃₁,f, which is the charge on its faces for a stretch in the plane, is up to 1.88 C/m² in size, with the film's normal along (x, y, z) = (0.52, 0.56, 0.65). With that normal, e₃₁,f is −1.88 C/m² for a stretch along (x, y, z) = (−0.58, 0.79, −0.22), against −0.64 for one across that. Of the −1.88, −0.16 comes from the electrons with the atoms held, and −1.72 from the atoms' shifts, to which the vibration at 92 cm⁻¹ (46% Bi, 30% O and 25% La, by kinetic energy) gives −1.20. The harvesting figure e₃₁,f²/ε is up to 7.8 GPa, with the normal along (x, y, z) = (0.55, 0.63, 0.55), where e₃₁,f is 1.83 C/m² in size and the film's relative permittivity is 48.2.", "In size, the largest longitudinal d is 24.0 pC/N, along (x, y, z) = (0.59, 0.59, 0.54). The largest voltage coefficient g of a plate with electrodes on its faces, which is d over the free crystal's permittivity, both along its normal, is 59.5 mV m/N, along (x, y, z) = (0.46, 0.81, 0.35). The largest shear coefficient of any cut is 56.4 pC/N in size, with the field along (x, y, z) = (0.73, 0.00, 0.69), and the shear in a plane that contains the field. The hydrostatic coefficient, which is the polarisation that an equal pressure on all sides gives, is 6.2 pC/N in size. For a field along the polar axis, in whichever sense gives the larger result, the least of the three principal strain coefficients is −2.5 pC/N."]}, "run_times": {"this_property": ["r²SCAN DFPT Γ-point phonons, permittivity and Born charges with their ground state (15 atoms, 80 k-points, further k-points of its own for the field's response): 3.6 min on 4 vCPUs (AMD EPYC 9R45).", "r²SCAN single point with Berry-phase polarisation, 5 runs (15 atoms, 144 k-points): 71 to 73 s each on 4 vCPUs (AMD EPYC), summing to 6.0 min.", "r²SCAN single point with Berry-phase polarisation, 4 runs (15 atoms, 144 k-points): 46 to 58 s each on 16 vCPUs (AMD EPYC), summing to 3.5 min.", "Together these used 95 vCPU-minutes."]}}